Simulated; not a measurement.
{"material": "amorphous Ca₀.₉Al₀.₁O₀.₉N₀.₁ on GaN", "family": "amorphous insulators on GaN and silicon carbide", "design": {"channel": "GaN", "host": "Ca", "guest": "Al", "share": 0.1, "nitrogen": 0.1}, "what": "one periodic stack of amorphous Ca₀.₉Al₀.₁O₀.₉N₀.₁ and GaN(0001), with two interfaces", "formula": "Al6Ca54Ga120H18N126O63", "method": "Quenched from the melt with the learned potential PET-MAD, and partly relaxed in r²SCAN with the channel's inner planes held. The barriers use this stack's line-up, HSE06 edges for the channel, and dielectric-dependent PBE0 edges for the vibrating glass. The channel is two mirrored halves, whose backs are capped with hydrogen and face each other across a gap.", "check_against_measurements": {"summary": "Barriers for holes were compared with 18 photoemission values from three groups, mostly of simple oxides on GaN. A change of insulator within one group's values was 0.63 eV off, against 1.03 eV for predicting no change, but among the metal oxides alone it was hardly better than predicting no change. Barriers for electrons failed the same check (1.6 eV off, no better than no change), and oxynitrides, the interface's own dipole and the other properties are unchecked.", "properties": {"barrier for holes": {"bar": "missed, with an error in a change of 0.63 eV, where 0.5 was allowed and predicting no change gives 1.03", "least_change_taken_as_resolved": "0.65 eV"}}, "failed": {"barrier for electrons": "an error in a change of 1.63 eV, against a bar of 0.50 and 1.60 for predicting no change"}}, "known_limit": "Against 12 measured cases on GaN and SiC, ten of this method's conduction edges were within about 0.8 eV, as often high as low. MgO's was about 3 eV too low, and that of an oxide of Al and Ti 1.5 eV too high. So a change in the barrier for electrons between insulators was no better than predicting none.", "caveats": ["By our own rule, a cell is partly crystallised if its cations' strongest Bragg peak is over half a perfect crystal's. Glassy ones have 0.15 to 0.4 of it, and some lie between.", "The hybrid's gaps of these glasses can miss those of real films by about 2 eV either way. Silica's is 9.9 eV against a measured 8.9 (Afanas'ev and Stesmans, 2000), and MgO's barriers on GaN are 2.3 eV for holes and 0.1 for electrons, against a measured 1.2 and 2.8 (Supardan and colleagues, 2019)."], "quench_ps": 14.1, "partly_crystallised": false, "strongest_bragg_peak_of_the_cations": 0.181, "barriers_ev": {"electrons": null, "holes": null}, "r2scan_gap_at_one_k_point_ev": 0.056, "largest_force_left_ev_angstrom": 0.172, "structure_from_learned_potential": {"lattice_angstrom": [[9.567, 5.524, 0.0], [-9.567, 5.524, 0.0], [0.0, 0.0, 51.474]], "sites_fractional": [["Ga", 0.9943, 0.4993, 0.5489], ["Ga", 0.1669, 0.8317, 0.5485], ["Ga", 0.0033, 0.9955, 0.5359], ["Ga", 0.1506, 0.3103, 0.5465], ["Ga", 0.3217, 0.662, 0.5431], ["Ga", 0.3486, 0.1688, 0.546], ["Ga", 0.4899, 0.5038, 0.5463], ["Ga", 0.6643, 0.8439, 0.5436], ["Ga", 0.5143, 0.9888, 0.5406], ["Ga", 0.6693, 0.3335, 0.5466], ["Ga", 0.8266, 0.6767, 0.5468], ["Ga", 0.8123, 0.1443, 0.5467], ["N", 0.1547, 0.6633, 0.5329], ["N", 0.3408, 0.9953, 0.5345], ["N", 0.1753, 0.1605, 0.5323], ["N", 0.3156, 0.4872, 0.5333], ["N", 0.4913, 0.8179, 0.5291], ["N", 0.5048, 0.341, 0.5337], ["N", 0.659, 0.6704, 0.5331], ["N", 0.8394, 0.9992, 0.5305], ["N", 0.6655, 0.1693, 0.5311], ["N", 0.8311, 0.5063, 0.5352], ["N", 0.0018, 0.8284, 0.532], ["N", 0.9859, 0.3228, 0.5357], ["Ga", 0.1641, 0.666, 0.4952], ["Ga", 0.3332, 0.9987, 0.4954], ["Ga", 0.1704, 0.1691, 0.4937], ["Ga", 0.3315, 0.4985, 0.4952], ["Ga", 0.4986, 0.8308, 0.4925], ["Ga", 0.5017, 0.3351, 0.4954], ["Ga", 0.6655, 0.6666, 0.4951], ["Ga", 0.8322, 0.0004, 0.4928], ["Ga", 0.6674, 0.1686, 0.4938], ["Ga", 0.8337, 0.5009, 0.4961], ["Ga", 0.0003, 0.8293, 0.4938], ["Ga", 0.9979, 0.3327, 0.4963], ["N", 0.0, 0.5, 0.4822], ["N", 0.1667, 0.8333, 0.4822], ["N", 0.0, 0.0, 0.4822], ["N", 0.1667, 0.3333, 0.4822], ["N", 0.3333, 0.6667, 0.4822], ["N", 0.3333, 0.1667, 0.4822], ["N", 0.5, 0.5, 0.4822], ["N", 0.6667, 0.8333, 0.4822], ["N", 0.5, 0.0, 0.4822], ["N", 0.6667, 0.3333, 0.4822], ["N", 0.8333, 0.6667, 0.4822], ["N", 0.8333, 0.1667, 0.4822], ["Ga", 0.0, 0.5, 0.4442], ["Ga", 0.1667, 0.8333, 0.4442], ["Ga", 0.0, 0.0, 0.4442], ["Ga", 0.1667, 0.3333, 0.4442], ["Ga", 0.3333, 0.6667, 0.4442], ["Ga", 0.3333, 0.1667, 0.4442], ["Ga", 0.5, 0.5, 0.4442], ["Ga", 0.6667, 0.8333, 0.4442], ["Ga", 0.5, 0.0, 0.4442], ["Ga", 0.6667, 0.3333, 0.4442], ["Ga", 0.8333, 0.6667, 0.4442], ["Ga", 0.8333, 0.1667, 0.4442], ["N", 0.1667, 0.6667, 0.4317], ["N", 0.3333, 1.0, 0.4317], ["N", 0.1667, 0.1667, 0.4317], ["N", 0.3333, 0.5, 0.4317], ["N", 0.5, 0.8333, 0.4317], ["N", 0.5, 0.3333, 0.4317], ["N", 0.6667, 0.6667, 0.4317], ["N", 0.8333, 1.0, 0.4317], ["N", 0.6667, 0.1667, 0.4317], ["N", 0.8333, 0.5, 0.4317], ["N", 0.0, 0.8333, 0.4317], ["N", 1.0, 0.3333, 0.4317], ["Ga", 0.1667, 0.6667, 0.3937], ["Ga", 0.3333, 1.0, 0.3937], ["Ga", 0.1667, 0.1667, 0.3937], ["Ga", 0.3333, 0.5, 0.3937], ["Ga", 0.5, 0.8333, 0.3937], ["Ga", 0.5, 0.3333, 0.3937], ["Ga", 0.6667, 0.6667, 0.3937], ["Ga", 0.8333, 1.0, 0.3937], ["Ga", 0.6667, 0.1667, 0.3937], ["Ga", 0.8333, 0.5, 0.3937], ["Ga", 0.0, 0.8333, 0.3937], ["Ga", 1.0, 0.3333, 0.3937], ["N", 0.0, 0.5, 0.3813], ["N", 0.1667, 0.8333, 0.3813], ["N", 0.0, 0.0, 0.3813], ["N", 0.1667, 0.3333, 0.3813], ["N", 0.3333, 0.6667, 0.3813], ["N", 0.3333, 0.1667, 0.3813], ["N", 0.5, 0.5, 0.3813], ["N", 0.6667, 0.8333, 0.3813], ["N", 0.5, 0.0, 0.3813], ["N", 0.6667, 0.3333, 0.3813], ["N", 0.8333, 0.6667, 0.3813], ["N", 0.8333, 0.1667, 0.3813], ["Ga", 0.0, 0.5, 0.3433], ["Ga", 0.1667, 0.8333, 0.3433], ["Ga", 0.0, 0.0, 0.3433], ["Ga", 0.1667, 0.3333, 0.3433], ["Ga", 0.3333, 0.6667, 0.3433], ["Ga", 0.3333, 0.1667, 0.3433], ["Ga", 0.5, 0.5, 0.3433], ["Ga", 0.6667, 0.8333, 0.3433], ["Ga", 0.5, 0.0, 0.3433], ["Ga", 0.6667, 0.3333, 0.3433], ["Ga", 0.8333, 0.6667, 0.3433], ["Ga", 0.8333, 0.1667, 0.3433], ["N", 0.1667, 0.6667, 0.3308], ["N", 0.3333, 1.0, 0.3308], ["N", 0.1667, 0.1667, 0.3308], ["N", 0.3333, 0.5, 0.3308], ["N", 0.5, 0.8333, 0.3308], ["N", 0.5, 0.3333, 0.3308], ["N", 0.6667, 0.6667, 0.3308], ["N", 0.8333, 1.0, 0.3308], ["N", 0.6667, 0.1667, 0.3308], ["N", 0.8333, 0.5, 0.3308], ["N", 0.0, 0.8333, 0.3308], ["N", 1.0, 0.3333, 0.3308], ["H", 0.3333, 1.0, 0.311], ["H", 0.1667, 0.1667, 0.311], ["H", 0.3333, 0.5, 0.311], ["H", 0.5, 0.8333, 0.311], ["H", 0.6667, 0.6667, 0.311], ["H", 0.6667, 0.1667, 0.311], ["H", 0.8333, 0.5, 0.311], ["H", 0.0, 0.8333, 0.311], ["H", 1.0, 0.3333, 0.311], ["Ga", 0.0024, 0.4997, 0.0091], ["Ga", 0.1652, 0.8488, 0.0011], ["Ga", 0.02, 0.0027, 0.0026], ["Ga", 0.1812, 0.3376, 0.9956], ["Ga", 0.3301, 0.6777, 0.9945], ["Ga", 0.3127, 0.145, 0.0011], ["Ga", 0.5013, 0.5049, 0.9992], ["Ga", 0.6857, 0.84, 0.998], ["Ga", 0.5084, 0.003, 0.9984], ["Ga", 0.6614, 0.3304, 0.9984], ["Ga", 0.8357, 0.6597, 0.0039], ["Ga", 0.8434, 0.1767, 0.9995], ["N", 0.1654, 0.6756, 0.0117], ["N", 0.3434, 0.9983, 0.0136], ["N", 0.1702, 0.1758, 0.0147], ["N", 0.3368, 0.5113, 0.0099], ["N", 0.5093, 0.8353, 0.0094], ["N", 0.4914, 0.3272, 0.0097], ["N", 0.6698, 0.6666, 0.0123], ["N", 0.8476, 0.009, 0.0114], ["N", 0.6718, 0.1707, 0.0111], ["N", 0.8278, 0.4885, 0.0141], ["N", 0.9948, 0.8282, 0.0152], ["N", 0.0133, 0.3377, 0.0125], ["Ga", 0.1703, 0.6707, 0.051], ["Ga", 0.3358, 0.0004, 0.0512], ["Ga", 0.1673, 0.1689, 0.0516], ["Ga", 0.3328, 0.5014, 0.0489], ["Ga", 0.5012, 0.8333, 0.0488], ["Ga", 0.4984, 0.3325, 0.0496], ["Ga", 0.6658, 0.6672, 0.0505], ["Ga", 0.8348, 0.0007, 0.0501], ["Ga", 0.6669, 0.1669, 0.0499], ["Ga", 0.8305, 0.4979, 0.0522], ["Ga", 0.9997, 0.8331, 0.0523], ["Ga", 0.0021, 0.3304, 0.0511], ["N", 0.0, 0.5, 0.0629], ["N", 0.1667, 0.8333, 0.0629], ["N", 0.0, 0.0, 0.0629], ["N", 0.1667, 0.3333, 0.0629], ["N", 0.3333, 0.6667, 0.0629], ["N", 0.3333, 0.1667, 0.0629], ["N", 0.5, 0.5, 0.0629], ["N", 0.6667, 0.8333, 0.0629], ["N", 0.5, 0.0, 0.0629], ["N", 0.6667, 0.3333, 0.0629], ["N", 0.8333, 0.6667, 0.0629], ["N", 0.8333, 0.1667, 0.0629], ["Ga", 0.0, 0.5, 0.1009], ["Ga", 0.1667, 0.8333, 0.1009], ["Ga", 0.0, 0.0, 0.1009], ["Ga", 0.1667, 0.3333, 0.1009], ["Ga", 0.3333, 0.6667, 0.1009], ["Ga", 0.3333, 0.1667, 0.1009], ["Ga", 0.5, 0.5, 0.1009], ["Ga", 0.6667, 0.8333, 0.1009], ["Ga", 0.5, 0.0, 0.1009], ["Ga", 0.6667, 0.3333, 0.1009], ["Ga", 0.8333, 0.6667, 0.1009], ["Ga", 0.8333, 0.1667, 0.1009], ["N", 0.1667, 0.6667, 0.1133], ["N", 0.3333, 1.0, 0.1133], ["N", 0.1667, 0.1667, 0.1133], ["N", 0.3333, 0.5, 0.1133], ["N", 0.5, 0.8333, 0.1133], ["N", 0.5, 0.3333, 0.1133], ["N", 0.6667, 0.6667, 0.1133], ["N", 0.8333, 1.0, 0.1133], ["N", 0.6667, 0.1667, 0.1133], ["N", 0.8333, 0.5, 0.1133], ["N", 0.0, 0.8333, 0.1133], ["N", 1.0, 0.3333, 0.1133], ["Ga", 0.1667, 0.6667, 0.1514], ["Ga", 0.3333, 1.0, 0.1514], ["Ga", 0.1667, 0.1667, 0.1514], ["Ga", 0.3333, 0.5, 0.1514], ["Ga", 0.5, 0.8333, 0.1514], ["Ga", 0.5, 0.3333, 0.1514], ["Ga", 0.6667, 0.6667, 0.1514], ["Ga", 0.8333, 1.0, 0.1514], ["Ga", 0.6667, 0.1667, 0.1514], ["Ga", 0.8333, 0.5, 0.1514], ["Ga", 0.0, 0.8333, 0.1514], ["Ga", 1.0, 0.3333, 0.1514], ["N", 0.0, 0.5, 0.1638], ["N", 0.1667, 0.8333, 0.1638], ["N", 0.0, 0.0, 0.1638], ["N", 0.1667, 0.3333, 0.1638], ["N", 0.3333, 0.6667, 0.1638], ["N", 0.3333, 0.1667, 0.1638], ["N", 0.5, 0.5, 0.1638], ["N", 0.6667, 0.8333, 0.1638], ["N", 0.5, 0.0, 0.1638], ["N", 0.6667, 0.3333, 0.1638], ["N", 0.8333, 0.6667, 0.1638], ["N", 0.8333, 0.1667, 0.1638], ["Ga", 0.0, 0.5, 0.2018], ["Ga", 0.1667, 0.8333, 0.2018], ["Ga", 0.0, 0.0, 0.2018], ["Ga", 0.1667, 0.3333, 0.2018], ["Ga", 0.3333, 0.6667, 0.2018], ["Ga", 0.3333, 0.1667, 0.2018], ["Ga", 0.5, 0.5, 0.2018], ["Ga", 0.6667, 0.8333, 0.2018], ["Ga", 0.5, 0.0, 0.2018], ["Ga", 0.6667, 0.3333, 0.2018], ["Ga", 0.8333, 0.6667, 0.2018], ["Ga", 0.8333, 0.1667, 0.2018], ["N", 0.1667, 0.6667, 0.2143], ["N", 0.3333, 1.0, 0.2143], ["N", 0.1667, 0.1667, 0.2143], ["N", 0.3333, 0.5, 0.2143], ["N", 0.5, 0.8333, 0.2143], ["N", 0.5, 0.3333, 0.2143], ["N", 0.6667, 0.6667, 0.2143], ["N", 0.8333, 1.0, 0.2143], ["N", 0.6667, 0.1667, 0.2143], ["N", 0.8333, 0.5, 0.2143], ["N", 0.0, 0.8333, 0.2143], ["N", 1.0, 0.3333, 0.2143], ["H", 0.3333, 1.0, 0.2341], ["H", 0.1667, 0.1667, 0.2341], ["H", 0.3333, 0.5, 0.2341], ["H", 0.5, 0.8333, 0.2341], ["H", 0.6667, 0.6667, 0.2341], ["H", 0.6667, 0.1667, 0.2341], ["H", 0.8333, 0.5, 0.2341], ["H", 0.0, 0.8333, 0.2341], ["H", 1.0, 0.3333, 0.2341], ["O", 0.0195, 0.0028, 0.9152], ["Ca", 0.9472, 0.6811, 0.6075], ["Ca", 0.5487, 0.3148, 0.8695], ["O", 0.4934, 0.9509, 0.7925], ["Ca", 0.0937, 0.8997, 0.6609], ["Al", 0.5921, 0.1254, 0.8067], ["Ca", 0.0206, 0.4111, 0.8048], ["Ca", 0.5393, 0.3893, 0.6018], ["O", 0.0062, 0.4703, 0.7036], ["Ca", 0.4145, 0.3611, 0.7615], ["O", 0.473, 0.5223, 0.5815], ["N", 0.2113, 0.3152, 0.9595], ["O", 0.8276, 0.7434, 0.5798], ["Ca", 0.4342, 0.5817, 0.7134], ["O", 0.8799, 0.6313, 0.7973], ["Ca", 0.2574, 0.7742, 0.6141], ["Ca", 0.3498, 0.5331, 0.942], ["O", 0.0086, 0.2029, 0.8689], ["O", 0.6365, 0.5636, 0.6807], ["O", 0.2809, 0.4546, 0.6826], ["O", 0.0869, 0.7104, 0.6431], ["O", 0.979, 0.144, 0.7453], ["Ca", 0.3513, 0.1636, 0.8138], ["Ca", 0.2331, 0.6343, 0.8857], ["Ca", 0.2568, 0.9231, 0.7743], ["Ca", 0.0841, 0.3899, 0.7371], ["O", 0.0594, 0.8378, 0.8735], ["Al", 0.6946, 0.5289, 0.9524], ["O", 0.5344, 0.5186, 0.9623], ["O", 0.4567, 0.9613, 0.6265], ["O", 0.2874, 0.0455, 0.9058], ["O", 0.6514, 0.3529, 0.9601], ["O", 0.7737, 0.1831, 0.8038], ["Ca", 0.9647, 0.6473, 0.7149], ["O", 0.6369, 0.8041, 0.7461], ["O", 0.116, 0.2473, 0.581], ["O", 0.7476, 0.5227, 0.7335], ["O", 0.9425, 0.3149, 0.6475], ["Ca", 0.5532, 0.8948, 0.8787], ["Ca", 0.3393, 0.2887, 0.682], ["Ca", 0.7566, 0.7934, 0.6715], ["O", 0.2704, 0.133, 0.773], ["O", 0.5236, 0.1409, 0.8376], ["Ca", 0.8217, 0.2715, 0.6901], ["O", 0.4572, 0.6952, 0.905], ["Ca", 0.9194, 0.8267, 0.9484], ["O", 0.0493, 0.7653, 0.7537], ["Ca", 0.4688, 0.6854, 0.7746], ["Ca", 0.9974, 0.1469, 0.6535], ["Ca", 0.1587, 0.0694, 0.5954], ["O", 0.5135, 0.0212, 0.9616], ["O", 0.9587, 0.46, 0.7653], ["Ca", 0.8998, 0.6225, 0.8928], ["O", 0.1519, 0.8584, 0.5835], ["O", 0.0041, 0.5082, 0.5854], ["Ca", 0.298, 0.9958, 0.8611], ["N", 0.7163, 0.5533, 0.8558], ["Ca", 0.4501, 0.579, 0.654], ["O", 0.2207, 0.928, 0.819], ["Ca", 0.6397, 0.9396, 0.7137], ["Ca", 0.5833, 0.5927, 0.8945], ["Ca", 0.7587, 0.0376, 0.7668], ["Ca", 0.1942, 0.4702, 0.5956], ["Ca", 0.9998, 0.139, 0.9499], ["O", 0.5286, 0.7687, 0.6848], ["O", 0.5684, 0.2552, 0.7888], ["Al", 0.0084, 0.6306, 0.7761], ["O", 0.3176, 0.5045, 0.7517], ["Ca", 0.2223, 0.2097, 0.894], ["Ca", 0.7197, 0.7361, 0.8262], ["Ca", 0.5858, 0.9274, 0.6533], ["Ca", 0.7308, 0.3241, 0.7545], ["Ca", 0.5108, 0.0791, 0.5919], ["Ca", 0.3327, 0.7988, 0.8216], ["Ca", 0.3979, 0.2808, 0.9476], ["O", 0.7226, 0.8902, 0.8553], ["N", 0.6634, 0.9818, 0.5705], ["O", 0.8565, 0.6299, 0.9688], ["O", 0.3062, 0.6041, 0.6288], ["Ca", 0.5026, 0.7216, 0.5983], ["O", 0.581, 0.5776, 0.792], ["Ca", 0.869, 0.0766, 0.8281], ["O", 0.7463, 0.6141, 0.9222], ["O", 0.0772, 0.2448, 0.8091], ["Ca", 0.5618, 0.8565, 0.9422], ["O", 0.8666, 0.2159, 0.9644], ["Al", 0.6423, 0.4425, 0.6569], ["O", 0.693, 0.0314, 0.9109], ["O", 0.3218, 0.232, 0.8542], ["Ca", 0.1941, 0.3385, 0.8437], ["O", 0.6625, 0.3491, 0.6836], ["O", 0.1378, 0.1071, 0.6789], ["O", 0.7501, 0.4888, 0.6297], ["Ca", 0.8163, 0.9092, 0.6016], ["O", 0.1516, 0.6684, 0.7965], ["O", 0.4328, 0.3748, 0.9069], ["O", 0.6739, 0.3031, 0.5822], ["O", 0.0177, 0.5058, 0.9054], ["Ca", 0.0569, 0.0886, 0.7799], ["Ca", 0.8612, 0.0092, 0.8892], ["Ca", 0.1261, 0.5239, 0.6639], ["O", 0.1319, 0.5062, 0.8472], ["Ca", 0.2924, 0.9171, 0.9465], ["N", 0.1628, 0.9931, 0.9742], ["O", 0.6553, 0.7971, 0.6319], ["O", 0.942, 0.8146, 0.6938], ["O", 0.3199, 0.6923, 0.5777], ["O", 0.8109, 0.0301, 0.6819], ["Ca", 0.0516, 0.5851, 0.9462], ["Al", 0.1094, 0.9143, 0.9045], ["Al", 0.6337, 0.4539, 0.7071], ["Ca", 0.7765, 0.7128, 0.765], ["Ca", 0.6916, 0.4497, 0.8139], ["O", 0.0758, 0.7788, 0.9261], ["O", 0.4713, 0.3739, 0.6443], ["O", 0.8373, 0.9153, 0.7959], ["N", 0.2963, 0.6968, 0.9583], ["N", 0.7957, 0.4727, 0.8565], ["Ca", 0.6979, 0.1901, 0.9407], ["O", 0.7118, 0.151, 0.7308], ["O", 0.3456, 0.826, 0.8636], ["Ca", 0.8427, 0.3616, 0.6137], ["O", 0.7422, 0.8622, 0.963], ["Ca", 0.0248, 0.7211, 0.8331], ["Ca", 0.9902, 0.023, 0.7109], ["Ca", 0.933, 0.3718, 0.8706], ["O", 0.9979, 0.9723, 0.6278], ["O", 0.465, 0.3803, 0.7195], ["O", 0.3743, 0.1767, 0.5818]]}, "structure_after_r2scan": {"lattice_angstrom": [[9.567, 5.524, 0.0], [-9.567, 5.524, 0.0], [0.0, 0.0, 51.474]], "sites_fractional": [["Ga", 0.9953, 0.5019, 0.5485], ["Ga", 0.1685, 0.8343, 0.5484], ["Ga", 0.0024, 0.9966, 0.5394], ["Ga", 0.1561, 0.3173, 0.5475], ["Ga", 0.3215, 0.661, 0.5441], ["Ga", 0.3483, 0.1715, 0.5459], ["Ga", 0.4943, 0.5053, 0.5457], ["Ga", 0.6654, 0.8455, 0.5436], ["Ga", 0.5158, 0.9901, 0.5409], ["Ga", 0.6699, 0.3341, 0.5461], ["Ga", 0.8289, 0.6777, 0.5467], ["Ga", 0.814, 0.1453, 0.5466], ["N", 0.1572, 0.6655, 0.533], ["N", 0.343, 0.9983, 0.5346], ["N", 0.1749, 0.1631, 0.5328], ["N", 0.3195, 0.4901, 0.5333], ["N", 0.491, 0.8179, 0.5295], ["N", 0.506, 0.3413, 0.5332], ["N", 0.6624, 0.673, 0.5329], ["N", 0.8393, 0.0002, 0.5303], ["N", 0.6672, 0.1697, 0.531], ["N", 0.8315, 0.5067, 0.5348], ["N", 0.0035, 0.8306, 0.5321], ["N", 0.9887, 0.3252, 0.536], ["Ga", 0.1646, 0.6665, 0.4954], ["Ga", 0.3336, 0.9991, 0.4955], ["Ga", 0.1693, 0.1683, 0.4944], ["Ga", 0.3314, 0.4986, 0.4954], ["Ga", 0.4985, 0.8305, 0.4928], ["Ga", 0.5016, 0.3351, 0.4953], ["Ga", 0.6661, 0.6672, 0.4951], ["Ga", 0.8334, 0.0005, 0.4931], ["Ga", 0.6677, 0.1686, 0.4938], ["Ga", 0.8338, 0.5014, 0.4961], ["Ga", 0.0005, 0.831, 0.4943], ["Ga", 0.9982, 0.3327, 0.4966], ["N", 0.0, 0.5, 0.4822], ["N", 0.1667, 0.8333, 0.4822], ["N", 0.0, 0.0, 0.4822], ["N", 0.1667, 0.3333, 0.4822], ["N", 0.3333, 0.6667, 0.4822], ["N", 0.3333, 0.1667, 0.4822], ["N", 0.5, 0.5, 0.4822], ["N", 0.6667, 0.8333, 0.4822], ["N", 0.5, 0.0, 0.4822], ["N", 0.6667, 0.3333, 0.4822], ["N", 0.8333, 0.6667, 0.4822], ["N", 0.8333, 0.1667, 0.4822], ["Ga", 0.0, 0.5, 0.4442], ["Ga", 0.1667, 0.8333, 0.4442], ["Ga", 0.0, 0.0, 0.4442], ["Ga", 0.1667, 0.3333, 0.4442], ["Ga", 0.3333, 0.6667, 0.4442], ["Ga", 0.3333, 0.1667, 0.4442], ["Ga", 0.5, 0.5, 0.4442], ["Ga", 0.6667, 0.8333, 0.4442], ["Ga", 0.5, 0.0, 0.4442], ["Ga", 0.6667, 0.3333, 0.4442], ["Ga", 0.8333, 0.6667, 0.4442], ["Ga", 0.8333, 0.1667, 0.4442], ["N", 0.1667, 0.6667, 0.4317], ["N", 0.3333, 1.0, 0.4317], ["N", 0.1667, 0.1667, 0.4317], ["N", 0.3333, 0.5, 0.4317], ["N", 0.5, 0.8333, 0.4317], ["N", 0.5, 0.3333, 0.4317], ["N", 0.6667, 0.6667, 0.4317], ["N", 0.8333, 1.0, 0.4317], ["N", 0.6667, 0.1667, 0.4317], ["N", 0.8333, 0.5, 0.4317], ["N", 0.0, 0.8333, 0.4317], ["N", 1.0, 0.3333, 0.4317], ["Ga", 0.1667, 0.6667, 0.3937], ["Ga", 0.3333, 1.0, 0.3937], ["Ga", 0.1667, 0.1667, 0.3937], ["Ga", 0.3333, 0.5, 0.3937], ["Ga", 0.5, 0.8333, 0.3937], ["Ga", 0.5, 0.3333, 0.3937], ["Ga", 0.6667, 0.6667, 0.3937], ["Ga", 0.8333, 1.0, 0.3937], ["Ga", 0.6667, 0.1667, 0.3937], ["Ga", 0.8333, 0.5, 0.3937], ["Ga", 0.0, 0.8333, 0.3937], ["Ga", 1.0, 0.3333, 0.3937], ["N", 0.0, 0.5, 0.3813], ["N", 0.1667, 0.8333, 0.3813], ["N", 0.0, 0.0, 0.3813], ["N", 0.1667, 0.3333, 0.3813], ["N", 0.3333, 0.6667, 0.3813], ["N", 0.3333, 0.1667, 0.3813], ["N", 0.5, 0.5, 0.3813], ["N", 0.6667, 0.8333, 0.3813], ["N", 0.5, 0.0, 0.3813], ["N", 0.6667, 0.3333, 0.3813], ["N", 0.8333, 0.6667, 0.3813], ["N", 0.8333, 0.1667, 0.3813], ["Ga", 0.0, 0.5, 0.3433], ["Ga", 0.1667, 0.8333, 0.3433], ["Ga", 0.0, 0.0, 0.3433], ["Ga", 0.1667, 0.3333, 0.3433], ["Ga", 0.3333, 0.6667, 0.3433], ["Ga", 0.3333, 0.1667, 0.3433], ["Ga", 0.5, 0.5, 0.3433], ["Ga", 0.6667, 0.8333, 0.3433], ["Ga", 0.5, 0.0, 0.3433], ["Ga", 0.6667, 0.3333, 0.3433], ["Ga", 0.8333, 0.6667, 0.3433], ["Ga", 0.8333, 0.1667, 0.3433], ["N", 0.1667, 0.6667, 0.3308], ["N", 0.3333, 1.0, 0.3308], ["N", 0.1667, 0.1667, 0.3308], ["N", 0.3333, 0.5, 0.3308], ["N", 0.5, 0.8333, 0.3308], ["N", 0.5, 0.3333, 0.3308], ["N", 0.6667, 0.6667, 0.3308], ["N", 0.8333, 1.0, 0.3308], ["N", 0.6667, 0.1667, 0.3308], ["N", 0.8333, 0.5, 0.3308], ["N", 0.0, 0.8333, 0.3308], ["N", 1.0, 0.3333, 0.3308], ["H", 0.3333, 1.0, 0.311], ["H", 0.1667, 0.1667, 0.311], ["H", 0.3333, 0.5, 0.311], ["H", 0.5, 0.8333, 0.311], ["H", 0.6667, 0.6667, 0.311], ["H", 0.6667, 0.1667, 0.311], ["H", 0.8333, 0.5, 0.311], ["H", 0.0, 0.8333, 0.311], ["H", 1.0, 0.3333, 0.311], ["Ga", 0.0008, 0.5007, 0.0077], ["Ga", 0.1653, 0.8501, 0.0008], ["Ga", 0.0212, 0.0041, 0.0011], ["Ga", 0.1748, 0.3353, 0.9961], ["Ga", 0.3253, 0.6763, 0.9943], ["Ga", 0.3134, 0.1466, 0.0014], ["Ga", 0.4968, 0.5036, 0.9992], ["Ga", 0.682, 0.8401, 0.9981], ["Ga", 0.5051, 0.0023, 0.9984], ["Ga", 0.6583, 0.3303, 0.998], ["Ga", 0.8323, 0.6604, 0.0029], ["Ga", 0.8389, 0.177, 0.9995], ["N", 0.1635, 0.6761, 0.0122], ["N", 0.3425, 0.9985, 0.0142], ["N", 0.1688, 0.175, 0.015], ["N", 0.3331, 0.5101, 0.0103], ["N", 0.5066, 0.8348, 0.0096], ["N", 0.4905, 0.3282, 0.0104], ["N", 0.667, 0.6666, 0.0123], ["N", 0.8465, 0.0097, 0.011], ["N", 0.6681, 0.1705, 0.0115], ["N", 0.8265, 0.49, 0.0135], ["N", 0.9926, 0.8279, 0.0146], ["N", 0.0088, 0.3376, 0.0127], ["Ga", 0.1696, 0.6703, 0.0507], ["Ga", 0.3356, 0.0003, 0.0512], ["Ga", 0.1669, 0.1685, 0.0515], ["Ga", 0.3324, 0.5014, 0.0487], ["Ga", 0.5006, 0.833, 0.0486], ["Ga", 0.498, 0.3325, 0.0495], ["Ga", 0.6656, 0.6671, 0.0502], ["Ga", 0.8354, 0.0011, 0.0495], ["Ga", 0.6661, 0.1669, 0.0497], ["Ga", 0.8305, 0.498, 0.0516], ["Ga", 0.9993, 0.8331, 0.0516], ["Ga", 0.0019, 0.3312, 0.0508], ["N", 0.0, 0.5, 0.0629], ["N", 0.1667, 0.8333, 0.0629], ["N", 0.0, 0.0, 0.0629], ["N", 0.1667, 0.3333, 0.0629], ["N", 0.3333, 0.6667, 0.0629], ["N", 0.3333, 0.1667, 0.0629], ["N", 0.5, 0.5, 0.0629], ["N", 0.6667, 0.8333, 0.0629], ["N", 0.5, 0.0, 0.0629], ["N", 0.6667, 0.3333, 0.0629], ["N", 0.8333, 0.6667, 0.0629], ["N", 0.8333, 0.1667, 0.0629], ["Ga", 0.0, 0.5, 0.1009], ["Ga", 0.1667, 0.8333, 0.1009], ["Ga", 0.0, 0.0, 0.1009], ["Ga", 0.1667, 0.3333, 0.1009], ["Ga", 0.3333, 0.6667, 0.1009], ["Ga", 0.3333, 0.1667, 0.1009], ["Ga", 0.5, 0.5, 0.1009], ["Ga", 0.6667, 0.8333, 0.1009], ["Ga", 0.5, 0.0, 0.1009], ["Ga", 0.6667, 0.3333, 0.1009], ["Ga", 0.8333, 0.6667, 0.1009], ["Ga", 0.8333, 0.1667, 0.1009], ["N", 0.1667, 0.6667, 0.1133], ["N", 0.3333, 1.0, 0.1133], ["N", 0.1667, 0.1667, 0.1133], ["N", 0.3333, 0.5, 0.1133], ["N", 0.5, 0.8333, 0.1133], ["N", 0.5, 0.3333, 0.1133], ["N", 0.6667, 0.6667, 0.1133], ["N", 0.8333, 1.0, 0.1133], ["N", 0.6667, 0.1667, 0.1133], ["N", 0.8333, 0.5, 0.1133], ["N", 0.0, 0.8333, 0.1133], ["N", 1.0, 0.3333, 0.1133], ["Ga", 0.1667, 0.6667, 0.1514], ["Ga", 0.3333, 1.0, 0.1514], ["Ga", 0.1667, 0.1667, 0.1514], ["Ga", 0.3333, 0.5, 0.1514], ["Ga", 0.5, 0.8333, 0.1514], ["Ga", 0.5, 0.3333, 0.1514], ["Ga", 0.6667, 0.6667, 0.1514], ["Ga", 0.8333, 1.0, 0.1514], ["Ga", 0.6667, 0.1667, 0.1514], ["Ga", 0.8333, 0.5, 0.1514], ["Ga", 0.0, 0.8333, 0.1514], ["Ga", 1.0, 0.3333, 0.1514], ["N", 0.0, 0.5, 0.1638], ["N", 0.1667, 0.8333, 0.1638], ["N", 0.0, 0.0, 0.1638], ["N", 0.1667, 0.3333, 0.1638], ["N", 0.3333, 0.6667, 0.1638], ["N", 0.3333, 0.1667, 0.1638], ["N", 0.5, 0.5, 0.1638], ["N", 0.6667, 0.8333, 0.1638], ["N", 0.5, 0.0, 0.1638], ["N", 0.6667, 0.3333, 0.1638], ["N", 0.8333, 0.6667, 0.1638], ["N", 0.8333, 0.1667, 0.1638], ["Ga", 0.0, 0.5, 0.2018], ["Ga", 0.1667, 0.8333, 0.2018], ["Ga", 0.0, 0.0, 0.2018], ["Ga", 0.1667, 0.3333, 0.2018], ["Ga", 0.3333, 0.6667, 0.2018], ["Ga", 0.3333, 0.1667, 0.2018], ["Ga", 0.5, 0.5, 0.2018], ["Ga", 0.6667, 0.8333, 0.2018], ["Ga", 0.5, 0.0, 0.2018], ["Ga", 0.6667, 0.3333, 0.2018], ["Ga", 0.8333, 0.6667, 0.2018], ["Ga", 0.8333, 0.1667, 0.2018], ["N", 0.1667, 0.6667, 0.2143], ["N", 0.3333, 1.0, 0.2143], ["N", 0.1667, 0.1667, 0.2143], ["N", 0.3333, 0.5, 0.2143], ["N", 0.5, 0.8333, 0.2143], ["N", 0.5, 0.3333, 0.2143], ["N", 0.6667, 0.6667, 0.2143], ["N", 0.8333, 1.0, 0.2143], ["N", 0.6667, 0.1667, 0.2143], ["N", 0.8333, 0.5, 0.2143], ["N", 0.0, 0.8333, 0.2143], ["N", 1.0, 0.3333, 0.2143], ["H", 0.3333, 1.0, 0.2341], ["H", 0.1667, 0.1667, 0.2341], ["H", 0.3333, 0.5, 0.2341], ["H", 0.5, 0.8333, 0.2341], ["H", 0.6667, 0.6667, 0.2341], ["H", 0.6667, 0.1667, 0.2341], ["H", 0.8333, 0.5, 0.2341], ["H", 0.0, 0.8333, 0.2341], ["H", 1.0, 0.3333, 0.2341], ["O", 0.0053, 0.0064, 0.9143], ["Ca", 0.9561, 0.6871, 0.6074], ["Ca", 0.5672, 0.3316, 0.8624], ["O", 0.5415, 0.0173, 0.787], ["Ca", 0.113, 0.922, 0.6597], ["Al", 0.6283, 0.1787, 0.8042], ["Ca", 0.0317, 0.4293, 0.802], ["Ca", 0.542, 0.3913, 0.6022], ["O", 0.0184, 0.4868, 0.7007], ["Ca", 0.4608, 0.3891, 0.7612], ["O", 0.4907, 0.5268, 0.5807], ["N", 0.1921, 0.308, 0.9607], ["O", 0.8326, 0.7429, 0.5799], ["Ca", 0.4763, 0.6116, 0.7146], ["O", 0.9649, 0.6219, 0.7978], ["Ca", 0.2702, 0.7882, 0.6142], ["Ca", 0.3336, 0.5226, 0.9406], ["O", 0.0235, 0.2294, 0.8676], ["O", 0.6652, 0.5889, 0.6799], ["O", 0.3003, 0.4829, 0.6866], ["O", 0.1022, 0.7284, 0.6433], ["O", 0.9969, 0.1672, 0.7421], ["Ca", 0.3649, 0.1857, 0.8125], ["Ca", 0.2411, 0.6425, 0.8822], ["Ca", 0.303, 0.9623, 0.7703], ["Ca", 0.1305, 0.4169, 0.7311], ["O", 0.0698, 0.8572, 0.8732], ["Al", 0.6768, 0.5203, 0.9516], ["O", 0.5204, 0.5132, 0.9627], ["O", 0.46, 0.9844, 0.6281], ["O", 0.2822, 0.0626, 0.908], ["O", 0.6394, 0.3482, 0.9606], ["O", 0.8086, 0.2303, 0.8022], ["Ca", 0.993, 0.6748, 0.7138], ["O", 0.6419, 0.827, 0.7454], ["O", 0.1267, 0.2621, 0.5821], ["O", 0.7783, 0.5476, 0.7322], ["O", 0.006, 0.3556, 0.6368], ["Ca", 0.5513, 0.9049, 0.878], ["Ca", 0.3561, 0.3138, 0.6827], ["Ca", 0.7793, 0.8177, 0.6691], ["O", 0.2995, 0.1649, 0.7715], ["O", 0.5389, 0.1539, 0.8346], ["Ca", 0.8306, 0.2873, 0.6921], ["O", 0.4567, 0.7104, 0.9047], ["Ca", 0.8896, 0.8164, 0.9447], ["O", 0.1035, 0.7941, 0.7507], ["Ca", 0.4578, 0.6944, 0.7749], ["Ca", 0.0144, 0.1676, 0.6498], ["Ca", 0.1582, 0.0747, 0.5946], ["O", 0.5059, 0.0178, 0.962], ["O", 0.0263, 0.4938, 0.7599], ["Ca", 0.8932, 0.6386, 0.8902], ["O", 0.1616, 0.8655, 0.5836], ["O", 0.9991, 0.5159, 0.5847], ["Ca", 0.2966, 0.0127, 0.8607], ["N", 0.7177, 0.5733, 0.8545], ["Ca", 0.4671, 0.6008, 0.6555], ["O", 0.2458, 0.9517, 0.817], ["Ca", 0.6594, 0.967, 0.7127], ["Ca", 0.5594, 0.5861, 0.8929], ["Ca", 0.7629, 0.0606, 0.7666], ["Ca", 0.1684, 0.4644, 0.6014], ["Ca", 0.9798, 0.1409, 0.9482], ["O", 0.5564, 0.794, 0.6846], ["O", 0.6086, 0.3121, 0.7882], ["Al", 0.0905, 0.6653, 0.7722], ["O", 0.3497, 0.516, 0.7506], ["Ca", 0.2116, 0.2204, 0.8905], ["Ca", 0.7093, 0.7573, 0.8279], ["Ca", 0.5941, 0.9395, 0.6514], ["Ca", 0.7873, 0.3706, 0.7545], ["Ca", 0.5057, 0.0818, 0.5912], ["Ca", 0.4017, 0.8779, 0.819], ["Ca", 0.364, 0.2633, 0.9454], ["O", 0.7303, 0.9317, 0.8529], ["N", 0.6637, 0.9832, 0.5708], ["O", 0.8397, 0.6287, 0.9676], ["O", 0.3236, 0.6249, 0.6304], ["Ca", 0.4999, 0.7105, 0.5982], ["O", 0.6258, 0.6183, 0.7903], ["Ca", 0.8929, 0.1051, 0.8258], ["O", 0.7252, 0.6018, 0.921], ["O", 0.1021, 0.2699, 0.8078], ["Ca", 0.5536, 0.8553, 0.9412], ["O", 0.8526, 0.22, 0.9648], ["Al", 0.6584, 0.4613, 0.6563], ["O", 0.692, 0.0363, 0.9113], ["O", 0.3293, 0.2454, 0.8533], ["Ca", 0.2159, 0.3744, 0.8418], ["O", 0.6811, 0.3671, 0.6824], ["O", 0.1564, 0.1336, 0.6758], ["O", 0.7608, 0.4955, 0.6288], ["Ca", 0.8171, 0.9098, 0.6004], ["O", 0.2607, 0.7282, 0.7867], ["O", 0.3857, 0.3939, 0.9102], ["O", 0.6716, 0.3026, 0.5816], ["O", 0.0262, 0.5266, 0.9022], ["Ca", 0.0829, 0.1226, 0.7767], ["Ca", 0.863, 0.0346, 0.8871], ["Ca", 0.1438, 0.5474, 0.663], ["O", 0.1215, 0.5266, 0.8439], ["Ca", 0.2859, 0.9171, 0.9458], ["N", 0.1697, 0.9987, 0.9749], ["O", 0.6593, 0.8039, 0.6312], ["O", 0.963, 0.8434, 0.6932], ["O", 0.3156, 0.6843, 0.5788], ["O", 0.8274, 0.0637, 0.6792], ["Ca", 0.0436, 0.5898, 0.943], ["Al", 0.1063, 0.9275, 0.9047], ["Al", 0.662, 0.4759, 0.7062], ["Ca", 0.7889, 0.7609, 0.7632], ["Ca", 0.7425, 0.5098, 0.8111], ["O", 0.0653, 0.7888, 0.9261], ["O", 0.4857, 0.3979, 0.6451], ["O", 0.8572, 0.9467, 0.7932], ["N", 0.2847, 0.6947, 0.9588], ["N", 0.7998, 0.4932, 0.8554], ["Ca", 0.6838, 0.1893, 0.9399], ["O", 0.7283, 0.1796, 0.7305], ["O", 0.3434, 0.841, 0.8613], ["Ca", 0.8416, 0.3626, 0.6116], ["O", 0.7333, 0.864, 0.9632], ["Ca", 0.0816, 0.7257, 0.8343], ["Ca", 0.0081, 0.0526, 0.7078], ["Ca", 0.9323, 0.3892, 0.8678], ["O", 0.9968, 0.9755, 0.6279], ["O", 0.4948, 0.405, 0.7185], ["O", 0.3744, 0.1825, 0.5818]]}, "definitions": "The barrier for holes is the channel's valence edge less the insulator's, and that for electrons is the insulator's conduction edge less the channel's. By our own rule, the glass's valence edge passes over one filled level for every 20 anions, which in oxides usually puts it 0.2 to 0.7 eV under the highest, and with nitrogen can put it further. Its conduction edge passes over up to as many empty levels that are spread over fewer than ten atoms.", "notes_on_the_results": {"why_null": "Most of this design's stacks have no gap, so charge can cross their interfaces and pin the line-up. The mean barriers are left null, as are those of each stack with no gap."}, "run_times": ["r²SCAN and HSE06 on the channel's crystal (4 atoms): 11 s on 16 vCPUs (Intel Xeon).", "melt, quench and vibrations of the glass with PET-MAD, 6 runs (116 atoms): 1,103 to 1,540 s each on 4 vCPUs (AMD EPYC, Intel Xeon).", "r²SCAN relaxation of the glass in the DFT code, 6 runs (116 atoms): 385 to 1,664 s each on 16 vCPUs (Intel Xeon).", "levels of the glass in the DFT code, once with HSE06 and twice with dielectric-dependent PBE0, 6 runs (116 atoms): 487 to 954 s each on 16 vCPUs (Intel Xeon).", "melt and quench of the insulator on the channel with PET-MAD, 10 runs (297 atoms): 513 to 1,358 s each on 16 vCPUs (AMD EPYC, Intel Xeon).", "r²SCAN relaxation of the stack in the DFT code, 10 runs (387 atoms): 1,039 to 2,640 s each on 16 vCPUs (Intel Xeon)."]}